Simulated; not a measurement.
{"formula": "Cr3NiB2", "space_group": "Fmm2", "property": "magnetocrystalline anisotropy and orbital moments", "method": {"name": "r²SCAN with spin–orbit coupling, in the projected form, by second variation, summed by tetrahedra, without the spins' canting", "program": "dft", "known_error": "On 20 ferromagnetic metals in our tests, given their measured structures and orders, it had the measured easy direction for 16 and the anisotropy constant within a factor of two for 10, but another order can reverse its sign. r²SCAN has no unique form for spins that can tilt. On 60 random magnets with small cells, in the DFT code but with smearing, older PAW data and coarser k-meshes, the spin–orbit part in its multicollinear form, which we trust less, differed from the projected form's by a median of 21%, and had the other sign for 6."}, "notes": ["The anisotropy is for 0 K, and includes the dipolar energy. We haven't tested the orbital moments against measurements.", "The remaining notes are on the crystal's structure and ground state.", "r²SCAN puts the magnetic metals Cr, Fe and Co too low in energy beside many of their compounds, so one that has been made can seem unstable, most of all where that element is among its competing phases.", "r²SCAN can give a metal moments that are too large, or that the real one lacks, and can choose the wrong order."], "values": {"anisotropy_constant_MJ_per_m3": 0.26, "anisotropy_energy_meV_per_magnetic_atom": 0.03, "easy_axis": "a", "hard_axis": "b", "direction_is_clear_of_the_k_point_error": true, "orbital_moments_μB": {"spins along a": {"Cr1": -0.002, "Cr2": -0.002, "Ni": 0.004}, "spins along c": {"Cr1": -0.004, "Cr2": -0.002, "Ni": 0.01}}}, "structure": {"cell": {"a": 4.214, "b": 7.199, "c": 7.317}, "sites": [["Cr", "4a", 0, 0, 0], ["Cr", "8c", 0, 0.1604, 0.3356], ["Ni", "4a", 0, 0, 0.6662], ["B", "8b", 0.25, 0.25, 0.0852]], "relaxed_in": "r²SCAN", "starting_structure": "a calculated one from the Open Quantum Materials Database"}, "ground_state": {"method": "r²SCAN", "program": "dft", "energy_above_hull_meV_per_atom": 109, "magnetic_order": "antiferromagnetic"}, "notes_on_the_results": {"notes": ["In the calculated order, spins are parallel out to 2.31 Å, and opposed in all of the Cr2–Cr2 pairs at 2.47 Å and in all of the Cr1–Cr2 pairs at 2.69 Å. An element's sites are numbered as they come in the structure. The real crystal's pattern can be another.", "Spin–orbit coupling is added to the collinear state by second variation. In r²SCAN the spin moments within atomic spheres are Cr1 ±1.66, Cr2 ±0.72, Ni ±0.23 μB.", "The easiest direction is a. Spins along c cost 0.0304 meV per magnetic atom more, and along b, the hardest, 0.0473. The barrier between the first two is K = 0.263 MJ/m³, to within about 0.060 from the k-points and how they are summed.", "In meV per magnetic atom, the energy along c less that along a is made of +0.0214 from spin–orbit coupling in second variation with smearing, +0.0139 from removing the smearing and −0.0049 from the dipolar fields between the atoms (without a sample's shape). Half the change in each element's spin–orbit energy is Cr −0.0260, Ni +0.0465, B −0.0002. That splits what two elements cause together equally between them, and would add up to the first part if second order were exact. The shares leave out what removing the smearing adds, so they are at best a rough guide to which element causes the anisotropy.", "Orbital moments are means over a site's atoms, projected on orthogonalised (Löwdin) atomic orbitals, in second variation, and positive where parallel to the atom's spin.", "The dipolar part is summed over the spin density of the run without spin–orbit coupling. It leaves out each atom's field on itself, taking an atom to be all the points that lie nearest to it. With touching spheres as the atoms, it would be −0.0052 meV per magnetic atom, in place of −0.0049.", "In its projected form, r²SCAN sees the spin density only along the direction that is being tested, so a tilt of the spins away from that direction has no exchange field. Symmetry lets the spins cant when they lie along some of these directions. The projected form leaves out the energy of that canting, which can exceed the whole anisotropy, and reverse its sign.", "The finest k-mesh has 9,720 points. The directions' energies are summed on it by tetrahedra, which have no smearing but converge more slowly with the k-mesh. The density, the spin and orbital moments and the elements' shares have a Gaussian smearing of 0.1 eV. The PAW data and the cutoff, of 528 eV, are the defaults of the DFT code."]}, "run_times": {"this_property": ["r²SCAN single point (12 atoms, 360 k-points, spin-polarised): 52 s on 4 vCPUs (Intel Xeon).", "NumPy and SciPy, dipolar sum over the spin density: 6 s on 4 vCPUs (Intel Xeon).", "r²SCAN single point with force-theorem magnetic anisotropy, continued from the converged state, 2 runs (12 atoms, 360 k-points, spin-polarised): 6.5 min (2,880-point k-mesh for the non-self-consistent bands) and 16 min (9,720-point k-mesh for the non-self-consistent bands) on 4 vCPUs (Intel Xeon).", "Together these used 93 vCPU-minutes."]}}